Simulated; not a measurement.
{"material": "amorphous Y₀.₇Nb₀.₃O₁.₈ on 4H-SiC", "family": "amorphous insulators on GaN and silicon carbide", "design": {"channel": "4H-SiC", "host": "Y", "guest": "Nb", "share": 0.3, "nitrogen": 0}, "what": "one periodic stack of amorphous Y₀.₇Nb₀.₃O₁.₈ and 4H-SiC(0001), with two interfaces", "formula": "Nb10Y24C120H24O73Si120", "method": "Quenched from the melt with the learned potential PET-MAD, and partly relaxed in r²SCAN with the channel's inner planes held. The barriers use this stack's line-up, HSE06 edges for the channel, and dielectric-dependent PBE0 edges for the vibrating glass. The channel is two mirrored halves, whose backs are capped with hydrogen and face each other across a gap.", "check_against_measurements": {"summary": "Barriers for holes were compared with 18 photoemission values from three groups, mostly of simple oxides on GaN. A change of insulator within one group's values was 0.63 eV off, against 1.03 eV for predicting no change, but among the metal oxides alone it was hardly better than predicting no change. Barriers for electrons failed the same check (1.6 eV off, no better than no change), and oxynitrides, the interface's own dipole and the other properties are unchecked.", "properties": {"barrier for holes": {"bar": "missed, with an error in a change of 0.63 eV, where 0.5 was allowed and predicting no change gives 1.03", "least_change_taken_as_resolved": "0.65 eV"}}, "failed": {"barrier for electrons": "an error in a change of 1.63 eV, against a bar of 0.50 and 1.60 for predicting no change"}}, "known_limit": "Against 12 measured cases on GaN and SiC, ten of this method's conduction edges were within about 0.8 eV, as often high as low. MgO's was about 3 eV too low, and that of an oxide of Al and Ti 1.5 eV too high. So a change in the barrier for electrons between insulators was no better than predicting none.", "caveats": ["By our own rule, a cell is partly crystallised if its cations' strongest Bragg peak is over half a perfect crystal's. Glassy ones have 0.15 to 0.4 of it, and some lie between.", "The hybrid's gaps of these glasses can miss those of real films by about 2 eV either way. Silica's is 9.9 eV against a measured 8.9 (Afanas'ev and Stesmans, 2000), and MgO's barriers on GaN are 2.3 eV for holes and 0.1 for electrons, against a measured 1.2 and 2.8 (Supardan and colleagues, 2019)."], "quench_ps": 13.8, "partly_crystallised": false, "strongest_bragg_peak_of_the_cations": 0.496, "barriers_ev": {"electrons": -0.296, "holes": 2.573}, "r2scan_gap_at_one_k_point_ev": 1.374, "largest_force_left_ev_angstrom": 0.276, "structure_from_learned_potential": {"lattice_angstrom": [[9.228, 5.328, 0.0], [-9.228, 5.328, 0.0], [0.0, 0.0, 44.894]], "sites_fractional": [["Si", 0.0071, 0.5055, 0.6117], ["Si", 0.1738, 0.8361, 0.6097], ["Si", 0.0043, 0.0043, 0.6104], ["Si", 0.164, 0.3333, 0.6109], ["Si", 0.3371, 0.6683, 0.6089], ["Si", 0.3321, 0.1711, 0.612], ["Si", 0.4985, 0.5013, 0.6109], ["Si", 0.6727, 0.8431, 0.6123], ["Si", 0.5028, 0.0024, 0.6103], ["Si", 0.6645, 0.3341, 0.6116], ["Si", 0.8374, 0.6687, 0.6107], ["Si", 0.8345, 0.1774, 0.6113], ["C", 0.1703, 0.6693, 0.5959], ["C", 0.3355, 0.0049, 0.5968], ["C", 0.1676, 0.1691, 0.5963], ["C", 0.3332, 0.4999, 0.5964], ["C", 0.5041, 0.8355, 0.5967], ["C", 0.4998, 0.336, 0.5971], ["C", 0.6693, 0.6708, 0.5982], ["C", 0.8374, 0.0077, 0.5975], ["C", 0.6674, 0.1706, 0.5963], ["C", 0.8358, 0.5011, 0.5979], ["C", 0.0037, 0.8356, 0.597], ["C", 0.0017, 0.3388, 0.5965], ["Si", 0.1669, 0.6668, 0.5541], ["Si", 0.3336, 0.0012, 0.5546], ["Si", 0.1669, 0.167, 0.5545], ["Si", 0.3331, 0.4995, 0.5544], ["Si", 0.5011, 0.8338, 0.5545], ["Si", 0.4997, 0.3335, 0.5548], ["Si", 0.667, 0.6674, 0.5551], ["Si", 0.8338, 0.0016, 0.555], ["Si", 0.6669, 0.1675, 0.5545], ["Si", 0.8336, 0.4997, 0.555], ["Si", 0.0006, 0.8337, 0.5545], ["Si", 0.0, 0.3343, 0.5546], ["C", 0.1667, 0.5, 0.5404], ["C", 0.3333, 0.8333, 0.5404], ["C", 0.1667, 1.0, 0.5404], ["C", 0.3333, 0.3333, 0.5404], ["C", 0.5, 0.6667, 0.5404], ["C", 0.5, 0.1667, 0.5404], ["C", 0.6667, 0.5, 0.5404], ["C", 0.8333, 0.8333, 0.5404], ["C", 0.6667, 1.0, 0.5404], ["C", 0.8333, 0.3333, 0.5404], ["C", 0.0, 0.6667, 0.5404], ["C", 0.0, 0.1667, 0.5404], ["Si", 0.1667, 0.5, 0.4982], ["Si", 0.3333, 0.8333, 0.4982], ["Si", 0.1667, 1.0, 0.4982], ["Si", 0.3333, 0.3333, 0.4982], ["Si", 0.5, 0.6667, 0.4982], ["Si", 0.5, 0.1667, 0.4982], ["Si", 0.6667, 0.5, 0.4982], ["Si", 0.8333, 0.8333, 0.4982], ["Si", 0.6667, 1.0, 0.4982], ["Si", 0.8333, 0.3333, 0.4982], ["Si", 0.0, 0.6667, 0.4982], ["Si", 0.0, 0.1667, 0.4982], ["C", 0.1667, 0.6667, 0.4842], ["C", 0.3333, 0.0, 0.4842], ["C", 0.1667, 0.1667, 0.4842], ["C", 0.3333, 0.5, 0.4842], ["C", 0.5, 0.8333, 0.4842], ["C", 0.5, 0.3333, 0.4842], ["C", 0.6667, 0.6667, 0.4842], ["C", 0.8333, 0.0, 0.4842], ["C", 0.6667, 0.1667, 0.4842], ["C", 0.8333, 0.5, 0.4842], ["C", 0.0, 0.8333, 0.4842], ["C", 0.0, 0.3333, 0.4842], ["Si", 0.1667, 0.6667, 0.4422], ["Si", 0.3333, 0.0, 0.4422], ["Si", 0.1667, 0.1667, 0.4422], ["Si", 0.3333, 0.5, 0.4422], ["Si", 0.5, 0.8333, 0.4422], ["Si", 0.5, 0.3333, 0.4422], ["Si", 0.6667, 0.6667, 0.4422], ["Si", 0.8333, 0.0, 0.4422], ["Si", 0.6667, 0.1667, 0.4422], ["Si", 0.8333, 0.5, 0.4422], ["Si", 0.0, 0.8333, 0.4422], ["Si", 0.0, 0.3333, 0.4422], ["C", 1.0, 0.5, 0.4283], ["C", 0.1667, 0.8333, 0.4283], ["C", 0.0, 0.0, 0.4283], ["C", 0.1667, 0.3333, 0.4283], ["C", 0.3333, 0.6667, 0.4283], ["C", 0.3333, 0.1667, 0.4283], ["C", 0.5, 0.5, 0.4283], ["C", 0.6667, 0.8333, 0.4283], ["C", 0.5, 1.0, 0.4283], ["C", 0.6667, 0.3333, 0.4283], ["C", 0.8333, 0.6667, 0.4283], ["C", 0.8333, 0.1667, 0.4283], ["Si", 1.0, 0.5, 0.3861], ["Si", 0.1667, 0.8333, 0.3861], ["Si", 0.0, 0.0, 0.3861], ["Si", 0.1667, 0.3333, 0.3861], ["Si", 0.3333, 0.6667, 0.3861], ["Si", 0.3333, 0.1667, 0.3861], ["Si", 0.5, 0.5, 0.3861], ["Si", 0.6667, 0.8333, 0.3861], ["Si", 0.5, 1.0, 0.3861], ["Si", 0.6667, 0.3333, 0.3861], ["Si", 0.8333, 0.6667, 0.3861], ["Si", 0.8333, 0.1667, 0.3861], ["C", 0.1667, 0.6667, 0.372], ["C", 0.3333, 0.0, 0.372], ["C", 0.1667, 0.1667, 0.372], ["C", 0.3333, 0.5, 0.372], ["C", 0.5, 0.8333, 0.372], ["C", 0.5, 0.3333, 0.372], ["C", 0.6667, 0.6667, 0.372], ["C", 0.8333, 0.0, 0.372], ["C", 0.6667, 0.1667, 0.372], ["C", 0.8333, 0.5, 0.372], ["C", 0.0, 0.8333, 0.372], ["C", 0.0, 0.3333, 0.372], ["H", 0.1667, 0.6667, 0.3482], ["H", 0.3333, 0.0, 0.3482], ["H", 0.1667, 0.1667, 0.3482], ["H", 0.3333, 0.5, 0.3482], ["H", 0.5, 0.8333, 0.3482], ["H", 0.5, 0.3333, 0.3482], ["H", 0.6667, 0.6667, 0.3482], ["H", 0.8333, 0.0, 0.3482], ["H", 0.6667, 0.1667, 0.3482], ["H", 0.8333, 0.5, 0.3482], ["H", 0.0, 0.8333, 0.3482], ["H", 0.0, 0.3333, 0.3482], ["Si", 0.0003, 0.4982, 0.0014], ["Si", 0.1582, 0.8298, 0.0015], ["Si", 0.0009, 0.0025, 0.9989], ["Si", 0.1653, 0.3338, 0.9993], ["Si", 0.3311, 0.6667, 0.0019], ["Si", 0.3294, 0.1654, 0.9966], ["Si", 0.497, 0.5031, 0.0001], ["Si", 0.6656, 0.8336, 0.9998], ["Si", 0.4972, 0.0005, 0.0002], ["Si", 0.6646, 0.3305, 0.0002], ["Si", 0.8277, 0.6633, 0.9979], ["Si", 0.8339, 0.1676, 0.9992], ["C", 0.1645, 0.6659, 0.015], ["C", 0.3297, 0.0001, 0.0133], ["C", 0.1668, 0.167, 0.0133], ["C", 0.331, 0.4998, 0.0146], ["C", 0.4998, 0.8347, 0.0141], ["C", 0.4968, 0.333, 0.0125], ["C", 0.6652, 0.6669, 0.0138], ["C", 0.8327, 0.0001, 0.0132], ["C", 0.6655, 0.1656, 0.0141], ["C", 0.8319, 0.4997, 0.0131], ["C", 0.9921, 0.8314, 0.0137], ["C", 0.9991, 0.3321, 0.0144], ["Si", 0.1663, 0.6664, 0.0566], ["Si", 0.3328, 0.0009, 0.0556], ["Si", 0.167, 0.1665, 0.0554], ["Si", 0.3329, 0.4995, 0.0562], ["Si", 0.5004, 0.8339, 0.0561], ["Si", 0.4987, 0.3327, 0.0553], ["Si", 0.6669, 0.6669, 0.0558], ["Si", 0.8334, 0.0, 0.0556], ["Si", 0.6666, 0.1664, 0.056], ["Si", 0.833, 0.5003, 0.0558], ["Si", 0.9979, 0.833, 0.0557], ["Si", 0.9998, 0.3327, 0.0561], ["C", 0.1667, 0.5, 0.07], ["C", 0.3333, 0.8333, 0.07], ["C", 0.1667, 1.0, 0.07], ["C", 0.3333, 0.3333, 0.07], ["C", 0.5, 0.6667, 0.07], ["C", 0.5, 0.1667, 0.07], ["C", 0.6667, 0.5, 0.07], ["C", 0.8333, 0.8333, 0.07], ["C", 0.6667, 1.0, 0.07], ["C", 0.8333, 0.3333, 0.07], ["C", 0.0, 0.6667, 0.07], ["C", 0.0, 0.1667, 0.07], ["Si", 0.1667, 0.5, 0.1122], ["Si", 0.3333, 0.8333, 0.1122], ["Si", 0.1667, 1.0, 0.1122], ["Si", 0.3333, 0.3333, 0.1122], ["Si", 0.5, 0.6667, 0.1122], ["Si", 0.5, 0.1667, 0.1122], ["Si", 0.6667, 0.5, 0.1122], ["Si", 0.8333, 0.8333, 0.1122], ["Si", 0.6667, 1.0, 0.1122], ["Si", 0.8333, 0.3333, 0.1122], ["Si", 0.0, 0.6667, 0.1122], ["Si", 0.0, 0.1667, 0.1122], ["C", 0.1667, 0.6667, 0.1262], ["C", 0.3333, 0.0, 0.1262], ["C", 0.1667, 0.1667, 0.1262], ["C", 0.3333, 0.5, 0.1262], ["C", 0.5, 0.8333, 0.1262], ["C", 0.5, 0.3333, 0.1262], ["C", 0.6667, 0.6667, 0.1262], ["C", 0.8333, 0.0, 0.1262], ["C", 0.6667, 0.1667, 0.1262], ["C", 0.8333, 0.5, 0.1262], ["C", 0.0, 0.8333, 0.1262], ["C", 0.0, 0.3333, 0.1262], ["Si", 0.1667, 0.6667, 0.1683], ["Si", 0.3333, 0.0, 0.1683], ["Si", 0.1667, 0.1667, 0.1683], ["Si", 0.3333, 0.5, 0.1683], ["Si", 0.5, 0.8333, 0.1683], ["Si", 0.5, 0.3333, 0.1683], ["Si", 0.6667, 0.6667, 0.1683], ["Si", 0.8333, 0.0, 0.1683], ["Si", 0.6667, 0.1667, 0.1683], ["Si", 0.8333, 0.5, 0.1683], ["Si", 0.0, 0.8333, 0.1683], ["Si", 0.0, 0.3333, 0.1683], ["C", 1.0, 0.5, 0.1822], ["C", 0.1667, 0.8333, 0.1822], ["C", 0.0, 0.0, 0.1822], ["C", 0.1667, 0.3333, 0.1822], ["C", 0.3333, 0.6667, 0.1822], ["C", 0.3333, 0.1667, 0.1822], ["C", 0.5, 0.5, 0.1822], ["C", 0.6667, 0.8333, 0.1822], ["C", 0.5, 1.0, 0.1822], ["C", 0.6667, 0.3333, 0.1822], ["C", 0.8333, 0.6667, 0.1822], ["C", 0.8333, 0.1667, 0.1822], ["Si", 1.0, 0.5, 0.2243], ["Si", 0.1667, 0.8333, 0.2243], ["Si", 0.0, 0.0, 0.2243], ["Si", 0.1667, 0.3333, 0.2243], ["Si", 0.3333, 0.6667, 0.2243], ["Si", 0.3333, 0.1667, 0.2243], ["Si", 0.5, 0.5, 0.2243], ["Si", 0.6667, 0.8333, 0.2243], ["Si", 0.5, 1.0, 0.2243], ["Si", 0.6667, 0.3333, 0.2243], ["Si", 0.8333, 0.6667, 0.2243], ["Si", 0.8333, 0.1667, 0.2243], ["C", 0.1667, 0.6667, 0.2384], ["C", 0.3333, 0.0, 0.2384], ["C", 0.1667, 0.1667, 0.2384], ["C", 0.3333, 0.5, 0.2384], ["C", 0.5, 0.8333, 0.2384], ["C", 0.5, 0.3333, 0.2384], ["C", 0.6667, 0.6667, 0.2384], ["C", 0.8333, 0.0, 0.2384], ["C", 0.6667, 0.1667, 0.2384], ["C", 0.8333, 0.5, 0.2384], ["C", 0.0, 0.8333, 0.2384], ["C", 0.0, 0.3333, 0.2384], ["H", 0.1667, 0.6667, 0.2622], ["H", 0.3333, 0.0, 0.2622], ["H", 0.1667, 0.1667, 0.2622], ["H", 0.3333, 0.5, 0.2622], ["H", 0.5, 0.8333, 0.2622], ["H", 0.5, 0.3333, 0.2622], ["H", 0.6667, 0.6667, 0.2622], ["H", 0.8333, 0.0, 0.2622], ["H", 0.6667, 0.1667, 0.2622], ["H", 0.8333, 0.5, 0.2622], ["H", 0.0, 0.8333, 0.2622], ["H", 0.0, 0.3333, 0.2622], ["O", 0.1039, 0.6765, 0.9132], ["O", 0.0103, 0.4954, 0.9647], ["O", 0.6486, 0.7369, 0.9081], ["O", 0.6775, 0.5148, 0.8864], ["Nb", 0.2109, 0.6802, 0.6756], ["Nb", 0.8947, 0.6927, 0.7926], ["O", 0.658, 0.2064, 0.7026], ["Nb", 0.0199, 0.2514, 0.7425], ["Y", 0.4696, 0.8219, 0.8658], ["O", 0.0462, 0.7919, 0.7638], ["O", 0.456, 0.4524, 0.7742], ["Y", 0.6661, 0.6718, 0.6746], ["O", 0.2473, 0.628, 0.8695], ["O", 0.8529, 0.8782, 0.7957], ["O", 0.1046, 0.3835, 0.9029], ["O", 0.838, 0.1979, 0.6477], ["O", 0.0614, 0.8293, 0.8218], ["O", 0.7547, 0.6494, 0.762], ["O", 0.6887, 0.8574, 0.649], ["O", 0.3296, 0.1783, 0.6485], ["Y", 0.6902, 0.1769, 0.7479], ["O", 0.499, 0.5198, 0.9635], ["O", 0.2422, 0.5664, 0.7038], ["Y", 0.3465, 0.5601, 0.7949], ["O", 0.8953, 0.7911, 0.8818], ["O", 0.4306, 0.3168, 0.7118], ["O", 0.3297, 0.6639, 0.6459], ["O", 0.6361, 0.3519, 0.7567], ["O", 0.712, 0.8853, 0.8525], ["Y", 0.6708, 0.1535, 0.9338], ["O", 0.0395, 0.6556, 0.6992], ["Nb", 0.48, 0.6909, 0.9356], ["O", 0.0497, 0.1105, 0.7634], ["O", 0.4805, 0.598, 0.8573], ["Nb", 0.836, 0.0744, 0.872], ["O", 0.0247, 0.5218, 0.6487], ["O", 0.7469, 0.6348, 0.8284], ["O", 0.5197, 0.611, 0.7145], ["O", 0.1651, 0.3358, 0.9635], ["O", 0.8413, 0.0926, 0.726], ["Y", 0.0656, 0.592, 0.748], ["Y", 0.9715, 0.3522, 0.8163], ["Y", 0.0178, 0.8319, 0.6754], ["O", 0.4612, 0.7989, 0.8152], ["O", 0.845, 0.6716, 0.648], ["Y", 0.8965, 0.0796, 0.6763], ["O", 0.9401, 0.0651, 0.9039], ["O", 0.8327, 0.1844, 0.7855], ["O", 0.66, 0.8247, 0.9626], ["O", 0.8353, 0.3864, 0.9127], ["O", 0.1808, 0.8264, 0.6469], ["O", 0.5944, 0.3021, 0.841], ["Y", 0.318, 0.8974, 0.8021], ["O", 0.1362, 0.8152, 0.9661], ["O", 0.0096, 0.0001, 0.6473], ["Y", 0.5001, 0.2817, 0.7966], ["O", 0.63, 0.8829, 0.7567], ["O", 0.5036, 0.0009, 0.6459], ["Y", 0.8591, 0.8437, 0.9314], ["O", 0.9237, 0.3697, 0.7302], ["Y", 0.3094, 0.3937, 0.6814], ["Y", 0.1627, 0.2015, 0.9289], ["O", 0.4904, 0.5046, 0.6478], ["Nb", 0.7075, 0.6854, 0.8651], ["Y", 0.8402, 0.8898, 0.7462], ["Nb", 0.7422, 0.3751, 0.8702], ["Y", 0.8291, 0.411, 0.6826], ["O", 0.2064, 0.984, 0.8988], ["O", 0.5612, 0.2435, 0.9012], ["Y", 0.4729, 0.1312, 0.6754], ["O", 0.8593, 0.8632, 0.6988], ["O", 0.9149, 0.5289, 0.8576], ["Nb", 0.5756, 0.465, 0.7347], ["O", 0.8086, 0.6519, 0.9607], ["O", 0.3384, 0.6704, 0.9654], ["O", 0.2035, 0.4185, 0.8307], ["O", 0.5051, 0.0779, 0.7829], ["O", 0.0058, 0.0093, 0.9622], ["O", 0.3819, 0.5229, 0.9134], ["O", 0.9574, 0.1293, 0.8362], ["Y", 0.6936, 0.9523, 0.8026], ["O", 0.2926, 0.7106, 0.7658], ["Y", 0.4407, 0.7601, 0.7282], ["Y", 0.2918, 0.9093, 0.9346], ["O", 0.3379, 0.9216, 0.8523], ["Y", 0.3713, 0.145, 0.8681], ["Y", 0.0706, 0.0463, 0.8092], ["O", 0.1223, 0.4146, 0.7719], ["Y", 0.6104, 0.4463, 0.9335], ["O", 0.2748, 0.2824, 0.8812], ["O", 0.3438, 0.8519, 0.6972], ["O", 0.4944, 0.0048, 0.9635], ["O", 0.1065, 0.2496, 0.7069], ["O", 0.428, 0.8124, 0.9156], ["O", 0.6561, 0.3296, 0.6482], ["Nb", 0.2827, 0.4696, 0.8717], ["O", 0.1555, 0.3244, 0.6468], ["O", 0.6627, 0.0356, 0.8913], ["O", 0.9315, 0.5337, 0.7923], ["O", 0.6618, 0.324, 0.9637], ["Nb", 0.0318, 0.4878, 0.924], ["O", 0.8329, 0.1705, 0.9632], ["O", 0.3002, 0.1249, 0.8178], ["Y", 0.0963, 0.7713, 0.8683], ["O", 0.3219, 0.1611, 0.9595], ["O", 0.7218, 0.5288, 0.7045], ["O", 0.8256, 0.2501, 0.8577]]}, "structure_after_r2scan": {"lattice_angstrom": [[9.228, 5.328, 0.0], [-9.228, 5.328, 0.0], [0.0, 0.0, 44.894]], "sites_fractional": [["Si", 0.007, 0.5029, 0.6116], ["Si", 0.175, 0.8342, 0.6101], ["Si", 0.0006, 0.0033, 0.6118], ["Si", 0.167, 0.3331, 0.611], ["Si", 0.3355, 0.6657, 0.6091], ["Si", 0.3335, 0.1657, 0.612], ["Si", 0.498, 0.497, 0.6102], ["Si", 0.6667, 0.8315, 0.6118], ["Si", 0.5057, 0.9989, 0.6095], ["Si", 0.6658, 0.3298, 0.612], ["Si", 0.8366, 0.665, 0.6102], ["Si", 0.8376, 0.1747, 0.6108], ["C", 0.1695, 0.6674, 0.596], ["C", 0.3373, 0.0018, 0.5969], ["C", 0.1676, 0.1659, 0.5972], ["C", 0.3341, 0.499, 0.5961], ["C", 0.5026, 0.831, 0.5961], ["C", 0.5004, 0.3317, 0.5973], ["C", 0.6685, 0.6655, 0.5974], ["C", 0.8333, 0.0017, 0.5979], ["C", 0.6695, 0.1684, 0.5961], ["C", 0.8354, 0.4978, 0.5978], ["C", 0.0041, 0.8352, 0.5979], ["C", 0.0037, 0.3367, 0.5964], ["Si", 0.1668, 0.6664, 0.5541], ["Si", 0.3339, 0.0006, 0.5546], ["Si", 0.1668, 0.1663, 0.5549], ["Si", 0.3332, 0.4995, 0.5543], ["Si", 0.5008, 0.8327, 0.5542], ["Si", 0.4999, 0.3325, 0.5548], ["Si", 0.6666, 0.6664, 0.5547], ["Si", 0.833, 0.0004, 0.555], ["Si", 0.6674, 0.1674, 0.5544], ["Si", 0.8334, 0.4988, 0.555], ["Si", 0.001, 0.8341, 0.5549], ["Si", 0.0006, 0.3341, 0.5545], ["C", 0.1667, 0.5, 0.5404], ["C", 0.3333, 0.8333, 0.5404], ["C", 0.1667, 1.0, 0.5404], ["C", 0.3333, 0.3333, 0.5404], ["C", 0.5, 0.6667, 0.5404], ["C", 0.5, 0.1667, 0.5404], ["C", 0.6667, 0.5, 0.5404], ["C", 0.8333, 0.8333, 0.5404], ["C", 0.6667, 1.0, 0.5404], ["C", 0.8333, 0.3333, 0.5404], ["C", 0.0, 0.6667, 0.5404], ["C", 0.0, 0.1667, 0.5404], ["Si", 0.1667, 0.5, 0.4982], ["Si", 0.3333, 0.8333, 0.4982], ["Si", 0.1667, 1.0, 0.4982], ["Si", 0.3333, 0.3333, 0.4982], ["Si", 0.5, 0.6667, 0.4982], ["Si", 0.5, 0.1667, 0.4982], ["Si", 0.6667, 0.5, 0.4982], ["Si", 0.8333, 0.8333, 0.4982], ["Si", 0.6667, 1.0, 0.4982], ["Si", 0.8333, 0.3333, 0.4982], ["Si", 0.0, 0.6667, 0.4982], ["Si", 0.0, 0.1667, 0.4982], ["C", 0.1667, 0.6667, 0.4842], ["C", 0.3333, 0.0, 0.4842], ["C", 0.1667, 0.1667, 0.4842], ["C", 0.3333, 0.5, 0.4842], ["C", 0.5, 0.8333, 0.4842], ["C", 0.5, 0.3333, 0.4842], ["C", 0.6667, 0.6667, 0.4842], ["C", 0.8333, 0.0, 0.4842], ["C", 0.6667, 0.1667, 0.4842], ["C", 0.8333, 0.5, 0.4842], ["C", 0.0, 0.8333, 0.4842], ["C", 0.0, 0.3333, 0.4842], ["Si", 0.1667, 0.6667, 0.4422], ["Si", 0.3333, 0.0, 0.4422], ["Si", 0.1667, 0.1667, 0.4422], ["Si", 0.3333, 0.5, 0.4422], ["Si", 0.5, 0.8333, 0.4422], ["Si", 0.5, 0.3333, 0.4422], ["Si", 0.6667, 0.6667, 0.4422], ["Si", 0.8333, 0.0, 0.4422], ["Si", 0.6667, 0.1667, 0.4422], ["Si", 0.8333, 0.5, 0.4422], ["Si", 0.0, 0.8333, 0.4422], ["Si", 0.0, 0.3333, 0.4422], ["C", 1.0, 0.5, 0.4283], ["C", 0.1667, 0.8333, 0.4283], ["C", 0.0, 0.0, 0.4283], ["C", 0.1667, 0.3333, 0.4283], ["C", 0.3333, 0.6667, 0.4283], ["C", 0.3333, 0.1667, 0.4283], ["C", 0.5, 0.5, 0.4283], ["C", 0.6667, 0.8333, 0.4283], ["C", 0.5, 1.0, 0.4283], ["C", 0.6667, 0.3333, 0.4283], ["C", 0.8333, 0.6667, 0.4283], ["C", 0.8333, 0.1667, 0.4283], ["Si", 1.0, 0.5, 0.3861], ["Si", 0.1667, 0.8333, 0.3861], ["Si", 0.0, 0.0, 0.3861], ["Si", 0.1667, 0.3333, 0.3861], ["Si", 0.3333, 0.6667, 0.3861], ["Si", 0.3333, 0.1667, 0.3861], ["Si", 0.5, 0.5, 0.3861], ["Si", 0.6667, 0.8333, 0.3861], ["Si", 0.5, 1.0, 0.3861], ["Si", 0.6667, 0.3333, 0.3861], ["Si", 0.8333, 0.6667, 0.3861], ["Si", 0.8333, 0.1667, 0.3861], ["C", 0.1667, 0.6667, 0.372], ["C", 0.3333, 0.0, 0.372], ["C", 0.1667, 0.1667, 0.372], ["C", 0.3333, 0.5, 0.372], ["C", 0.5, 0.8333, 0.372], ["C", 0.5, 0.3333, 0.372], ["C", 0.6667, 0.6667, 0.372], ["C", 0.8333, 0.0, 0.372], ["C", 0.6667, 0.1667, 0.372], ["C", 0.8333, 0.5, 0.372], ["C", 0.0, 0.8333, 0.372], ["C", 0.0, 0.3333, 0.372], ["H", 0.1667, 0.6667, 0.3482], ["H", 0.3333, 0.0, 0.3482], ["H", 0.1667, 0.1667, 0.3482], ["H", 0.3333, 0.5, 0.3482], ["H", 0.5, 0.8333, 0.3482], ["H", 0.5, 0.3333, 0.3482], ["H", 0.6667, 0.6667, 0.3482], ["H", 0.8333, 0.0, 0.3482], ["H", 0.6667, 0.1667, 0.3482], ["H", 0.8333, 0.5, 0.3482], ["H", 0.0, 0.8333, 0.3482], ["H", 0.0, 0.3333, 0.3482], ["Si", 0.9963, 0.4995, 0.0021], ["Si", 0.1558, 0.8317, 0.9998], ["Si", 0.9975, 0.9985, 0.9988], ["Si", 0.1606, 0.3359, 0.9988], ["Si", 0.3326, 0.6648, 0.0005], ["Si", 0.3313, 0.1713, 0.9972], ["Si", 0.5004, 0.5015, 0.0009], ["Si", 0.6639, 0.8325, 0.0006], ["Si", 0.4913, 0.995, 0.9997], ["Si", 0.6628, 0.329, 0.9981], ["Si", 0.8276, 0.6633, 0.9999], ["Si", 0.8351, 0.169, 0.9992], ["C", 0.1656, 0.668, 0.0136], ["C", 0.3273, 0.0012, 0.0124], ["C", 0.164, 0.1686, 0.012], ["C", 0.3303, 0.4975, 0.0136], ["C", 0.4972, 0.8327, 0.0142], ["C", 0.4985, 0.3328, 0.0129], ["C", 0.6644, 0.6672, 0.0147], ["C", 0.8321, 0.0004, 0.0129], ["C", 0.6632, 0.163, 0.0125], ["C", 0.828, 0.4967, 0.0137], ["C", 0.9934, 0.8321, 0.0143], ["C", 0.9978, 0.3337, 0.0147], ["Si", 0.1669, 0.6672, 0.056], ["Si", 0.3321, 0.0007, 0.0553], ["Si", 0.1664, 0.1671, 0.0551], ["Si", 0.3324, 0.4991, 0.0559], ["Si", 0.4996, 0.8333, 0.0561], ["Si", 0.4997, 0.3328, 0.0555], ["Si", 0.6666, 0.6669, 0.0563], ["Si", 0.8332, 1.0, 0.0556], ["Si", 0.6661, 0.1659, 0.0554], ["Si", 0.8317, 0.4989, 0.0559], ["Si", 0.9986, 0.8332, 0.056], ["Si", 0.9997, 0.3329, 0.0563], ["C", 0.1667, 0.5, 0.07], ["C", 0.3333, 0.8333, 0.07], ["C", 0.1667, 1.0, 0.07], ["C", 0.3333, 0.3333, 0.07], ["C", 0.5, 0.6667, 0.07], ["C", 0.5, 0.1667, 0.07], ["C", 0.6667, 0.5, 0.07], ["C", 0.8333, 0.8333, 0.07], ["C", 0.6667, 1.0, 0.07], ["C", 0.8333, 0.3333, 0.07], ["C", 0.0, 0.6667, 0.07], ["C", 0.0, 0.1667, 0.07], ["Si", 0.1667, 0.5, 0.1122], ["Si", 0.3333, 0.8333, 0.1122], ["Si", 0.1667, 1.0, 0.1122], ["Si", 0.3333, 0.3333, 0.1122], ["Si", 0.5, 0.6667, 0.1122], ["Si", 0.5, 0.1667, 0.1122], ["Si", 0.6667, 0.5, 0.1122], ["Si", 0.8333, 0.8333, 0.1122], ["Si", 0.6667, 1.0, 0.1122], ["Si", 0.8333, 0.3333, 0.1122], ["Si", 0.0, 0.6667, 0.1122], ["Si", 0.0, 0.1667, 0.1122], ["C", 0.1667, 0.6667, 0.1262], ["C", 0.3333, 0.0, 0.1262], ["C", 0.1667, 0.1667, 0.1262], ["C", 0.3333, 0.5, 0.1262], ["C", 0.5, 0.8333, 0.1262], ["C", 0.5, 0.3333, 0.1262], ["C", 0.6667, 0.6667, 0.1262], ["C", 0.8333, 0.0, 0.1262], ["C", 0.6667, 0.1667, 0.1262], ["C", 0.8333, 0.5, 0.1262], ["C", 0.0, 0.8333, 0.1262], ["C", 0.0, 0.3333, 0.1262], ["Si", 0.1667, 0.6667, 0.1683], ["Si", 0.3333, 0.0, 0.1683], ["Si", 0.1667, 0.1667, 0.1683], ["Si", 0.3333, 0.5, 0.1683], ["Si", 0.5, 0.8333, 0.1683], ["Si", 0.5, 0.3333, 0.1683], ["Si", 0.6667, 0.6667, 0.1683], ["Si", 0.8333, 0.0, 0.1683], ["Si", 0.6667, 0.1667, 0.1683], ["Si", 0.8333, 0.5, 0.1683], ["Si", 0.0, 0.8333, 0.1683], ["Si", 0.0, 0.3333, 0.1683], ["C", 1.0, 0.5, 0.1822], ["C", 0.1667, 0.8333, 0.1822], ["C", 0.0, 0.0, 0.1822], ["C", 0.1667, 0.3333, 0.1822], ["C", 0.3333, 0.6667, 0.1822], ["C", 0.3333, 0.1667, 0.1822], ["C", 0.5, 0.5, 0.1822], ["C", 0.6667, 0.8333, 0.1822], ["C", 0.5, 1.0, 0.1822], ["C", 0.6667, 0.3333, 0.1822], ["C", 0.8333, 0.6667, 0.1822], ["C", 0.8333, 0.1667, 0.1822], ["Si", 1.0, 0.5, 0.2243], ["Si", 0.1667, 0.8333, 0.2243], ["Si", 0.0, 0.0, 0.2243], ["Si", 0.1667, 0.3333, 0.2243], ["Si", 0.3333, 0.6667, 0.2243], ["Si", 0.3333, 0.1667, 0.2243], ["Si", 0.5, 0.5, 0.2243], ["Si", 0.6667, 0.8333, 0.2243], ["Si", 0.5, 1.0, 0.2243], ["Si", 0.6667, 0.3333, 0.2243], ["Si", 0.8333, 0.6667, 0.2243], ["Si", 0.8333, 0.1667, 0.2243], ["C", 0.1667, 0.6667, 0.2384], ["C", 0.3333, 0.0, 0.2384], ["C", 0.1667, 0.1667, 0.2384], ["C", 0.3333, 0.5, 0.2384], ["C", 0.5, 0.8333, 0.2384], ["C", 0.5, 0.3333, 0.2384], ["C", 0.6667, 0.6667, 0.2384], ["C", 0.8333, 0.0, 0.2384], ["C", 0.6667, 0.1667, 0.2384], ["C", 0.8333, 0.5, 0.2384], ["C", 0.0, 0.8333, 0.2384], ["C", 0.0, 0.3333, 0.2384], ["H", 0.1667, 0.6667, 0.2622], ["H", 0.3333, 0.0, 0.2622], ["H", 0.1667, 0.1667, 0.2622], ["H", 0.3333, 0.5, 0.2622], ["H", 0.5, 0.8333, 0.2622], ["H", 0.5, 0.3333, 0.2622], ["H", 0.6667, 0.6667, 0.2622], ["H", 0.8333, 0.0, 0.2622], ["H", 0.6667, 0.1667, 0.2622], ["H", 0.8333, 0.5, 0.2622], ["H", 0.0, 0.8333, 0.2622], ["H", 0.0, 0.3333, 0.2622], ["O", 0.1056, 0.5887, 0.9135], ["O", 0.994, 0.4916, 0.9656], ["O", 0.677, 0.7032, 0.9107], ["O", 0.6796, 0.458, 0.8874], ["Nb", 0.2194, 0.6847, 0.6771], ["Nb", 0.8917, 0.65, 0.7925], ["O", 0.6823, 0.1445, 0.6985], ["Nb", 0.0429, 0.2297, 0.7459], ["Y", 0.4836, 0.772, 0.8647], ["O", 0.0344, 0.7641, 0.7628], ["O", 0.4587, 0.4016, 0.7748], ["Y", 0.6626, 0.6339, 0.6764], ["O", 0.2577, 0.5789, 0.8679], ["O", 0.8537, 0.8407, 0.7958], ["O", 0.1144, 0.3321, 0.9017], ["O", 0.8473, 0.1953, 0.6473], ["O", 0.0663, 0.7784, 0.822], ["O", 0.7475, 0.6032, 0.7624], ["O", 0.669, 0.8246, 0.6489], ["O", 0.3342, 0.1657, 0.6492], ["Y", 0.7109, 0.1427, 0.7471], ["O", 0.5093, 0.5128, 0.9642], ["O", 0.2352, 0.5677, 0.706], ["Y", 0.3564, 0.5121, 0.797], ["O", 0.9095, 0.7284, 0.8815], ["O", 0.4458, 0.2705, 0.7101], ["O", 0.3285, 0.6649, 0.6459], ["O", 0.6344, 0.3007, 0.7551], ["O", 0.7255, 0.8398, 0.8534], ["Y", 0.6627, 0.1129, 0.935], ["O", 0.0508, 0.6664, 0.6992], ["Nb", 0.5153, 0.67, 0.9365], ["O", 0.0643, 0.0775, 0.7649], ["O", 0.495, 0.5545, 0.8598], ["Nb", 0.8443, 0.0247, 0.8726], ["O", 0.0225, 0.5172, 0.6486], ["O", 0.7516, 0.5911, 0.8292], ["O", 0.5114, 0.5637, 0.7159], ["O", 0.1447, 0.3419, 0.9613], ["O", 0.8769, 0.0739, 0.725], ["Y", 0.0719, 0.5707, 0.746], ["Y", 0.9804, 0.309, 0.8186], ["Y", 0.014, 0.8326, 0.6733], ["O", 0.4751, 0.75, 0.814], ["O", 0.8433, 0.6663, 0.6472], ["Y", 0.808, 0.0215, 0.6763], ["O", 0.9649, 0.0173, 0.9014], ["O", 0.8517, 0.1545, 0.7846], ["O", 0.6528, 0.8222, 0.9637], ["O", 0.8462, 0.3157, 0.9105], ["O", 0.1862, 0.8299, 0.6474], ["O", 0.5928, 0.2497, 0.8425], ["Y", 0.3323, 0.8581, 0.8024], ["O", 0.1335, 0.8242, 0.9637], ["O", 0.9915, 0.0005, 0.6488], ["Y", 0.5103, 0.2347, 0.7975], ["O", 0.6487, 0.8663, 0.7544], ["O", 0.5154, 0.9948, 0.645], ["Y", 0.9179, 0.8087, 0.9307], ["O", 0.937, 0.3456, 0.7303], ["Y", 0.3153, 0.3374, 0.6778], ["Y", 0.1538, 0.1787, 0.9309], ["O", 0.4899, 0.492, 0.647], ["Nb", 0.7179, 0.6316, 0.8674], ["Y", 0.861, 0.8655, 0.7465], ["Nb", 0.7438, 0.3145, 0.871], ["Y", 0.8418, 0.3778, 0.6806], ["O", 0.2106, 0.8958, 0.8984], ["O", 0.5572, 0.184, 0.9009], ["Y", 0.4805, 0.1074, 0.6777], ["O", 0.8382, 0.8291, 0.6985], ["O", 0.9151, 0.4598, 0.8549], ["Nb", 0.5779, 0.424, 0.7352], ["O", 0.8198, 0.6567, 0.964], ["O", 0.3435, 0.6628, 0.9637], ["O", 0.2235, 0.3619, 0.8336], ["O", 0.5307, 0.0367, 0.785], ["O", 0.0033, 0.9988, 0.9619], ["O", 0.3988, 0.4887, 0.9147], ["O", 0.9696, 0.0911, 0.8367], ["Y", 0.7005, 0.923, 0.8021], ["O", 0.2959, 0.682, 0.7663], ["Y", 0.4433, 0.7297, 0.7297], ["Y", 0.2822, 0.808, 0.9354], ["O", 0.3505, 0.8681, 0.851], ["Y", 0.3695, 0.0793, 0.8695], ["Y", 0.0764, 0.9986, 0.8099], ["O", 0.1336, 0.3859, 0.7765], ["Y", 0.5224, 0.3557, 0.929], ["O", 0.3105, 0.2418, 0.8893], ["O", 0.3687, 0.851, 0.6984], ["O", 0.4751, 0.9797, 0.9629], ["O", 0.1735, 0.2774, 0.717], ["O", 0.4498, 0.7722, 0.9131], ["O", 0.661, 0.3196, 0.6489], ["Nb", 0.2926, 0.4229, 0.8745], ["O", 0.1683, 0.3321, 0.6469], ["O", 0.6848, 0.997, 0.8948], ["O", 0.9332, 0.4984, 0.7903], ["O", 0.6499, 0.3112, 0.9615], ["Nb", 0.0254, 0.4102, 0.9316], ["O", 0.8502, 0.183, 0.9627], ["O", 0.3084, 0.071, 0.8174], ["Y", 0.1072, 0.7028, 0.8675], ["O", 0.3337, 0.1922, 0.9599], ["O", 0.7244, 0.4907, 0.7048], ["O", 0.8033, 0.1788, 0.8533]]}, "definitions": "The barrier for holes is the channel's valence edge less the insulator's, and that for electrons is the insulator's conduction edge less the channel's. By our own rule, the glass's valence edge passes over one filled level for every 20 anions, which in oxides usually puts it 0.2 to 0.7 eV under the highest, and with nitrogen can put it further. Its conduction edge passes over up to as many empty levels that are spread over fewer than ten atoms.", "run_times": ["r²SCAN and HSE06 on the channel's crystal (8 atoms): 8 s on 16 vCPUs (Intel Xeon).", "melt, quench and vibrations of the glass with PET-MAD, 6 runs (101 atoms): 1,978 to 2,831 s each on 4 vCPUs (AMD EPYC).", "r²SCAN relaxation of the glass in the DFT code, 6 runs (101 atoms): 98 to 548 s each on 16 vCPUs (AMD EPYC, Intel Xeon).", "levels of the glass in the DFT code, once with HSE06 and twice with dielectric-dependent PBE0, 6 runs (101 atoms): 215 to 420 s each on 16 vCPUs (AMD EPYC, Intel Xeon).", "melt and quench of the insulator on the channel with PET-MAD, 10 runs (275 atoms): 1,303 to 2,645 s each on 16 vCPUs (AMD EPYC).", "r²SCAN relaxation of the stack in the DFT code, 10 runs (371 atoms): 199 to 334 s each on 16 vCPUs (AMD EPYC, Intel Xeon)."]}